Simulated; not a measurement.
{"material": "amorphous Sb₃₉Ge₂₅Te₃₆", "family": "selector and phase-change alloys", "design": {"base": "Ge", "second": "Sb", "second_percent": 39, "third": "Te", "third_percent": 36, "fourth": null, "fourth_percent": 0}, "nominal_atomic_percent": {"Ge": 25.0, "Sb": 39.0, "Te": 36.0}, "method": "One cell of this glass, which learned potentials quenched from the melt and DFT then relaxed. One cell's values scatter about the glass's. The melts were cooled under a load, which was chosen to bring six trial glasses near their measured densities. So fast a quench leaves more disorder than a real glass has, and the composition may really crystallise or unmix. VASP then calculated the cells in r²SCAN+rVV10 at one k-point, without spin. A cell counts as relaxed if no force is over 0.15 eV/Å. A learned potential proposes how the ions follow a strain or a field, and directions in which it slides are pinned. That can leave one cell's modulus a fifth too high. The moduli are Voigt's averages, an upper bound. Neighbours are counted within 0.4 Å of the sum of their covalent radii but not across four-membered rings, and their means are over the atoms. The mean bond length averages each kind of bond's median. The formation energy is from the elements' crystals and molecules, whose runs had their own cutoff and k-meshes, with no correction. The electrons' responses are plain r²SCAN's. The spectrum is of independent electrons on a finer mesh, with the empty bands raised by HSE06's shift. Tauc's line is fitted where α is 100,000 to 400,000 per cm. The index is at 1550 nm, from that spectrum alone. The index leaves out the defects' absorption, below the Tauc gap or under 0.25 eV in r²SCAN. A nearly gapless cell's index can be a fifth from the others'.", "check_against_measurements": {"summary": "Against measurements on chalcogenide films and glasses, this method's mean error, and its root-mean-square error in a change, were: density 3% low and 4% (32 cases, and 1 with no value); Young's modulus 14% low and 20% (32 cases); index 7% high and 11% (18 cases); dielectric constant κ 4% high and 24% (8 cases, and 2 with no value); Tauc gap 22% low and 29% (27 cases). Over amorphous materials of all sorts, they were 1% high and 2% for 50 bond lengths, and 1% high and 13% for 53 coordination numbers. Between like materials the Tauc gap did no better than predicting no change. There were too few cases to judge dielectric constant κ. No formation energy or thermal conductivity was compared.", "properties": {"density": {"bar": "met", "least_change_taken_as_resolved": "10%"}, "Young's modulus": {"bar": "missed, with an error in a change of 20%, against a bar of 13% and 44% for predicting no change", "least_change_taken_as_resolved": "22%"}, "refractive index": {"bar": "missed, with an error in a change of 11%, against a bar of 3.5% and 22% for predicting no change", "least_change_taken_as_resolved": "13%"}, "mean bond length": {"bar": "missed, with an error in a change of 2.7% among films, against a bar of 2% and 22% for predicting no change", "least_change_taken_as_resolved": "4%"}, "mean coordination number": {"bar": "missed, with an error in a change of 13% (15% among films), against a bar of 10% and 69% for predicting no change", "least_change_taken_as_resolved": "17%"}}, "failed": {"Tauc gap, between like materials": "an error in a change of 29%, against a bar of 9% and 24% for predicting no change"}}, "atoms_in_the_cell": {"Ge": 26, "Sb": 40, "Te": 37}, "density_g_per_cm3": 5.713, "youngs_modulus_gpa": 28.872, "mean_coordination": 2.971, "mean_bond_length_angstrom": 2.776, "formation_energy_ev_per_atom": 0.088, "refractive_index": 5.015, "tauc_gap_ev": 0.404, "bulk_modulus_gpa": 19.943, "shear_modulus_gpa": 11.469, "hse06_gap_between_levels_at_gamma_ev": 0.564, "failures": ["It gave no response to a field. Its gap in r²SCAN is under 0.25 eV, which is too narrow for a finite field."], "structure_from_the_learned_potential": {"cubic_cell_side_angstrom": 14.808, "positions_angstrom": {"Ge": [[10.337, 12.165, 4.7], [8.281, 4.378, 0.831], [13.046, 9.742, 14.303], [0.657, 14.771, 1.111], [4.183, 5.989, 9.505], [2.449, 5.907, 7.684], [14.522, 6.31, 0.517], [10.807, 7.819, 6.247], [3.591, 6.223, 11.965], [12.253, 1.356, 13.926], [10.164, 12.329, 13.483], [3.935, 12.729, 13.338], [4.848, 8.519, 5.334], [7.427, 6.329, 8.611], [13.746, 5.132, 6.076], [3.568, 2.472, 10.828], [1.862, 5.924, 3.738], [0.058, 11.176, 13.424], [4.199, 0.358, 13.898], [11.822, 13.977, 12.677], [13.188, 7.077, 2.49], [3.609, 6.363, 5.501], [7.571, 9.201, 6.261], [9.516, 14.101, 8.078], [13.728, 12.686, 11.911], [10.774, 3.909, 0.763]], "Sb": [[13.782, 7.504, 13.032], [8.944, 1.647, 4.974], [8.359, 14.512, 1.733], [5.58, 8.003, 0.292], [13.736, 13.788, 7.132], [12.481, 3.414, 4.467], [14.519, 3.747, 14.663], [3.894, 0.703, 2.773], [12.03, 9.439, 1.954], [14.186, 5.954, 9.778], [10.974, 9.958, 12.597], [5.751, 11.408, 3.748], [0.69, 11.967, 8.441], [7.501, 7.549, 12.57], [2.908, 2.164, 6.391], [0.687, 14.049, 10.534], [13.531, 1.02, 9.27], [13.974, 10.884, 3.623], [0.385, 0.916, 5.518], [14.334, 2.441, 2.421], [5.781, 10.031, 11.31], [14.643, 7.295, 4.762], [7.79, 10.335, 1.49], [3.785, 12.435, 5.829], [2.452, 3.026, 0.264], [9.538, 8.268, 14.519], [0.57, 3.994, 7.893], [11.017, 14.799, 10.26], [11.18, 11.768, 7.249], [13.38, 10.761, 10.08], [6.165, 11.268, 13.883], [4.565, 5.211, 14.301], [5.125, 4.823, 2.71], [5.75, 13.929, 9.451], [0.791, 9.441, 11.576], [12.665, 13.435, 3.816], [10.003, 12.174, 1.293], [9.915, 2.528, 11.003], [7.837, 13.374, 12.832], [2.098, 3.32, 3.322]], "Te": [[1.972, 12.004, 0.207], [11.054, 1.112, 6.71], [5.087, 0.605, 5.295], [1.296, 5.057, 11.873], [13.218, 9.966, 6.195], [7.209, 4.67, 13.201], [7.487, 6.53, 2.224], [4.136, 9.279, 2.684], [7.986, 12.127, 10.325], [2.59, 9.813, 5.866], [11.825, 5.743, 7.763], [1.909, 1.155, 12.665], [10.557, 1.324, 2.615], [5.35, 4.428, 5.474], [5.469, 8.127, 8.581], [3.535, 11.963, 10.839], [0.954, 7.907, 8.387], [2.088, 7.022, 1.324], [9.273, 6.648, 10.42], [5.993, 11.837, 7.43], [6.029, 4.169, 9.216], [5.203, 13.259, 1.691], [7.546, 1.058, 8.231], [5.77, 1.191, 11.889], [9.522, 1.733, 13.735], [8.326, 6.485, 6.124], [8.086, 13.677, 4.589], [3.132, 0.652, 8.811], [12.557, 3.176, 11.806], [3.584, 8.699, 12.902], [6.549, 2.545, 1.856], [11.133, 5.576, 3.159], [9.319, 9.732, 4.11], [1.47, 13.896, 3.609], [9.756, 9.475, 8.187], [11.068, 5.9, 13.686], [13.133, 13.424, 1.008]]}}, "structure_relaxed_by_dft": {"cubic_cell_side_angstrom": 14.943, "positions_angstrom": {"Ge": [[10.381, 12.209, 4.736], [8.987, 4.304, 14.813], [13.128, 9.842, 14.541], [0.788, 14.687, 1.273], [4.219, 6.09, 9.392], [2.378, 6.078, 7.716], [14.593, 6.447, 0.574], [10.823, 7.825, 6.203], [3.563, 6.189, 11.815], [12.197, 1.376, 13.926], [10.151, 12.421, 13.64], [3.831, 12.953, 13.609], [4.676, 8.669, 5.318], [7.599, 6.083, 8.464], [13.957, 5.246, 6.061], [3.736, 2.693, 11.243], [1.891, 5.966, 3.695], [14.936, 11.29, 13.637], [4.512, 0.386, 14.196], [11.84, 14.057, 12.773], [13.35, 7.252, 2.578], [3.54, 6.482, 5.495], [7.17, 9.215, 6.26], [9.559, 14.211, 8.011], [13.833, 12.815, 12.081], [11.435, 3.978, 0.828]], "Sb": [[13.882, 7.625, 13.19], [9.068, 1.697, 4.94], [8.448, 14.616, 1.777], [5.537, 7.373, 0.09], [13.903, 13.862, 7.159], [12.838, 3.391, 4.508], [14.175, 3.834, 0.077], [4.134, 0.864, 2.773], [12.151, 9.594, 2.098], [14.124, 5.796, 9.817], [10.997, 10.0, 12.91], [5.524, 11.602, 4.013], [0.723, 12.287, 8.758], [7.516, 8.044, 13.051], [2.872, 2.217, 6.45], [0.646, 14.367, 10.819], [13.637, 0.959, 9.31], [14.159, 11.025, 3.719], [0.447, 0.81, 5.58], [14.623, 2.344, 2.495], [5.477, 10.26, 11.449], [14.863, 7.406, 4.765], [7.871, 10.397, 1.594], [3.85, 12.502, 6.261], [2.306, 4.003, 0.045], [9.643, 8.433, 0.046], [0.599, 4.077, 7.904], [11.17, 14.735, 10.239], [11.271, 11.723, 7.273], [13.505, 10.903, 10.223], [5.88, 11.246, 14.134], [5.005, 4.811, 13.62], [5.366, 4.916, 2.719], [5.777, 14.124, 9.507], [0.739, 9.523, 11.739], [12.73, 13.506, 3.958], [10.044, 12.261, 1.341], [10.217, 2.456, 10.804], [7.702, 13.337, 13.207], [2.28, 3.385, 3.031]], "Te": [[1.897, 12.12, 0.36], [11.079, 1.212, 6.806], [5.059, 0.666, 5.43], [1.225, 5.06, 11.953], [13.397, 10.041, 6.282], [7.73, 5.326, 12.275], [7.697, 6.383, 1.969], [3.865, 9.621, 2.956], [7.835, 12.375, 10.583], [2.915, 9.916, 6.892], [11.871, 5.656, 7.646], [2.157, 1.504, 13.411], [10.728, 1.271, 2.652], [5.39, 4.617, 5.515], [5.868, 8.065, 8.759], [3.371, 12.21, 11.111], [0.672, 7.891, 8.578], [2.089, 7.113, 1.309], [9.551, 6.311, 10.158], [6.374, 11.963, 7.418], [5.873, 4.076, 9.089], [5.332, 13.384, 1.803], [7.673, 1.094, 8.429], [5.851, 1.054, 11.96], [9.463, 1.743, 13.476], [8.394, 6.453, 5.959], [8.188, 13.857, 4.655], [3.009, 1.061, 9.05], [12.88, 2.97, 11.742], [3.532, 8.579, 12.977], [6.476, 2.461, 1.926], [11.417, 5.516, 3.152], [9.214, 9.821, 4.167], [1.601, 13.881, 3.807], [9.835, 9.441, 8.167], [11.086, 5.845, 13.83], [13.23, 13.661, 1.134]]}}, "run_times": ["melt and quench on a learned NEP in LAMMPS, and an anneal on PET-MAD-S 1.6, 6 runs (97 to 103 atoms): 1,020 to 1,228 s each on 4 vCPUs (AMD EPYC).", "r²SCAN+rVV10 relaxation in VASP, 6 runs (97 to 103 atoms): 525 to 1,357 s each on 16 vCPUs (AMD EPYC, Intel Xeon).", "r²SCAN response to a field in VASP (97 atoms): 3,143 s on 16 vCPUs (AMD EPYC).", "r²SCAN+rVV10 force constants in VASP (97 atoms): 714 s on 16 vCPUs (AMD EPYC).", "r²SCAN+rVV10 elastic constants in VASP, 6 runs (97 to 103 atoms): 773 to 1,426 s each on 16 vCPUs (AMD EPYC, Intel Xeon).", "HSE06 levels in VASP, 4 runs (97 to 103 atoms): 175 to 252 s each on 16 vCPUs (AMD EPYC, Intel Xeon).", "r²SCAN optical spectrum in VASP, 4 runs (97 to 103 atoms): 556 to 2,231 s each on 16 vCPUs (AMD EPYC).", "r²SCAN response to a field in VASP, with no result, 3 runs: 76 to 10,294 s each on 16 vCPUs (AMD EPYC, Intel Xeon)."]}